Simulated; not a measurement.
{"formula": "LiTlIBr", "space_group": "P6_3mc", "property": "Bader charges", "method": {"name": "r²SCAN+rVV10, with Bader's analysis of the density", "program": "our DFT code", "known_error": "In our tests on over 100 crystals, our DFT code's and VASP's mean charges of an element differed by 0.01 e in the median, and by about 0.3 e at most, in perchlorates, where our DFT code's match a calculation with all the electrons."}, "notes": ["A Bader charge is not an oxidation state: in a salt it's usually smaller, and in an alloy it also counts how the atoms share the space.", "Our own script averages the atoms' charges, and gives any maximum of the density on a bond between two like atoms of a non-metal or metalloid to those atoms.", "The values leave out spin–orbit coupling.", "The remaining notes are on the crystal's structure and ground state.", "Without spin–orbit coupling, the gap in r²SCAN+rVV10 of a halide of Tl or Pb is typically about 10% too narrow.", "With spin–orbit coupling a gap in r²SCAN+rVV10 is usually too narrow, so it needn't be nearer the real one than the gap without."], "values": {"mean_charges_e": {"Li": 0.9, "Tl": 0.64, "I": -0.81, "Br": -0.72}, "mean_basin_volumes_Å3": {"Li": 4.1, "Tl": 33.4, "I": 55.7, "Br": 43.8}}, "structure": {"cell": {"a": 4.521, "c": 15.651}, "sites": [["Li", "2a", 0, 0, 0], ["Tl", "2b", "1/3", "2/3", 0.2322], ["I", "2b", "1/3", "2/3", 0.5666], ["Br", "2a", 0, 0, 0.3438]], "relaxed_in": "r²SCAN+rVV10", "starting_structure": "a calculated one from the Alexandria database"}, "ground_state": {"method": "r²SCAN+rVV10", "program": "our DFT code", "energy_above_hull_meV_per_atom": 98, "magnetic_order": "none"}, "run_times": {"this_property": ["Our DFT code, r²SCAN+rVV10 single point with Bader charges (8 atoms, 192 k-points): 20 s on 4 vCPUs (Intel Xeon)."]}}